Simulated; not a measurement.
{"material": "amorphous Hf₇₆Si₂₄ oxide", "nominal_atomic_percent": {"Hf": 25.33, "O": 66.67, "Si": 8.0}, "how_its_cells_were_made": "The learned potential PET-MAD-S 1.6 cooled 6 melts of about 100 atoms (starting temperature 4300 to 4500 K) at 95 to 99 K/ps, with its pressure corrected to DFT's, to 45% of their starting temperature, and then to 300 K in a few ps. VASP, in r²SCAN+rVV10 without spin, then relaxed each glass's atoms and volume at 0 K. Springs kept the hot anions from pairing. So fast a quench leaves more disorder than a real glass has, and the composition may really crystallise or unmix.", "cell": "Number 6 of 6. One cell's values scatter about the glass's.", "atoms_in_the_cell": {"Hf": 25, "O": 66, "Si": 8}, "structure": {"method": "A learned potential's quench, last relaxed in r²SCAN+rVV10 by our DFT code.", "cubic_cell_side_angstrom": 10.721, "positions_angstrom": {"Hf": [[0.16, 9.22, 1.3], [5.98, 7.19, 7.46], [1.67, 1.29, 6.36], [2.92, 0.1, 3.39], [6.09, 5.09, 4.08], [4.48, 5.93, 1.43], [4.42, 3.67, 6.92], [6.62, 1.66, 5.59], [6.82, 5.51, 10.13], [5.04, 8.39, 4.22], [4.33, 10.19, 6.91], [1.03, 8.8, 8.59], [0.18, 5.38, 6.56], [3.22, 3.35, 3.4], [2.16, 3.26, 9.26], [8.79, 9.89, 7.39], [10.7, 5.88, 9.76], [0.38, 8.74, 4.82], [6.2, 2.21, 2.39], [8.19, 3.92, 7.65], [7.74, 1.76, 10.21], [7.89, 9.7, 3.09], [10.31, 1.63, 1.98], [8.71, 6.26, 1.89], [8.38, 7.05, 5.32]], "O": [[2.36, 1.93, 0.08], [2.51, 3.06, 7.18], [1.02, 4.32, 0.06], [10.66, 9.08, 6.84], [9.35, 10.55, 1.83], [4.72, 1.5, 6.52], [9.69, 1.97, 3.79], [3.62, 8.96, 2.88], [4.21, 1.69, 2.89], [10.59, 5.51, 2.0], [6.67, 3.16, 4.1], [0.14, 6.93, 8.08], [6.4, 6.22, 5.7], [2.77, 7.82, 8.28], [7.62, 3.64, 9.71], [0.22, 3.53, 5.65], [6.56, 7.51, 9.57], [1.65, 9.99, 10.36], [6.32, 1.33, 8.8], [2.1, 5.31, 8.83], [8.9, 1.73, 8.4], [9.25, 9.26, 4.59], [6.71, 5.94, 1.46], [9.99, 1.68, 10.62], [5.75, 9.76, 0.12], [4.36, 5.72, 7.58], [4.22, 3.04, 9.03], [0.33, 7.84, 10.44], [4.91, 5.15, 10.43], [4.84, 6.54, 3.41], [5.68, 1.95, 0.36], [3.66, 10.57, 1.19], [8.04, 5.74, 3.72], [10.43, 1.01, 6.13], [8.88, 5.88, 10.6], [4.23, 4.15, 4.96], [7.05, 8.3, 4.33], [8.85, 5.34, 6.36], [4.24, 7.77, 0.76], [2.08, 6.07, 6.31], [8.92, 8.17, 1.91], [7.41, 0.05, 6.34], [8.03, 2.22, 1.49], [6.92, 0.71, 3.64], [2.39, 1.93, 4.58], [6.36, 3.37, 6.84], [8.45, 2.65, 5.98], [1.13, 3.13, 2.44], [3.92, 0.49, 9.43], [4.62, 8.2, 6.2], [10.31, 10.37, 8.87], [7.02, 5.53, 8.14], [7.88, 9.89, 9.29], [7.89, 8.08, 7.04], [2.42, 10.42, 7.39], [0.8, 8.39, 2.87], [0.91, 1.86, 8.47], [5.95, 9.27, 2.43], [4.44, 10.32, 4.86], [1.12, 0.31, 2.14], [2.62, 5.08, 2.09], [10.17, 4.43, 8.36], [5.03, 4.05, 2.44], [5.57, 9.23, 8.2], [10.44, 6.83, 5.14], [1.7, 10.25, 4.89]], "Si": [[2.82, 6.31, 7.73], [5.0, 1.72, 9.6], [9.88, 2.34, 5.33], [2.79, 0.38, 10.64], [10.29, 1.25, 9.09], [1.12, 4.56, 1.67], [6.47, 9.15, 9.57], [4.68, 9.21, 1.36]]}}, "density": {"method": "The volume that VASP's r²SCAN+rVV10 gave after the learned potential's quench.", "known_error": "It was 4% from the measured density (root mean square) in 45 oxide glasses and dense films.", "g_per_cm3": 7.74}, "thermal_conductivity": {"method": "Calculated by the harmonic theory of Allen and Feldman, in r²SCAN+rVV10 without spin, by our plane-wave PAW DFT code. That relaxed the cell's atoms again at its volume, to 0.003 eV/Å, and found its force constants by perturbation theory, at 500 eV and Γ. They were interpolated to 4×4×4 wavevectors, with the long-ranged forces of the Born charges. A mode's diffusivity sums its couplings to the others by the heat flux, and we gave that sum's delta function a Gaussian's standard deviation of 1.2 meV, which is four spacings of the lower half of the modes. The modes have Bose–Einstein statistics, and the structure is frozen at every temperature. Anharmonicity, the long free paths of sound waves, any electrons' heat and a film's interfaces are left out.", "known_error": "It usually reads low, and it failed its check on films. For about 55 bulk oxide glasses at room temperature, it gave a median 0.8 of the measured value, and 0.65 to 1.1 for eight in ten. About a quarter of those were measured as diffusivities, which we multiplied by our own heat capacities. For 19 oxide and nitride films the median was 0.8 too, but that range was 0.5 to 1.6, and it predicted the changes between one laboratory's films no better than assuming none. In–Zn and In–Ga–Zn oxides read 0.45 to 0.75, and no oxide of Hf or Zr could be checked. Other temperatures are nearly unchecked, and the cold values can be much lower still, as Si₃N₄'s was at 100 K.", "cautions": ["Some of these results are doubtful; see the notes after them."], "at_300_k_w_per_m_k": 0.701, "along_x_y_and_z_at_300_k_w_per_m_k": [0.712, 0.703, 0.689], "by_temperature_w_per_m_k": {"100 K": 0.348, "150 K": 0.477, "200 K": 0.575, "250 K": 0.648, "300 K": 0.701, "400 K": 0.77, "500 K": 0.81, "600 K": 0.835}, "notes_on_the_results": {"cautions": ["In this cell, some interpolated modes away from Γ are imaginary, and are left out."]}}, "dielectric_response": {"method": "Perturbation theory in r²SCAN+rVV10 by our DFT code, on a shifted 2×2×2 mesh, with the ions' part from the harmonic modes at Γ. One soft mode can dominate that part in a cell.", "known_error": "These weren't themselves checked against measurements. In 356 oxide cells both constants were a median 2% above those of a method in VASP, whose static constant erred by about 25% against measured oxides. That one was 1.6 to 1.8 times too high for five of nine films with much La or Zr, and only 0.4 to 0.6 of the four highest measured constants, those of Nb₂O₅, SrTa₂O₆, LaLuO₃ and a bismuth borate.", "electronic_dielectric_constant": 3.82, "static_dielectric_constant": 15.4, "mean_born_charges_e": {"Hf": 4.86, "O": -2.27, "Si": 3.57}}, "run_times": ["r²SCAN+rVV10 relaxation, perturbation theory with a field and Allen–Feldman sums in our DFT code (99 atoms): 687 s on 16 vCPUs (AMD EPYC)."]}